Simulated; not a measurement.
{"formula": "K2BaCdBiSb", "space_group": "Pmc2_1", "property": "Bader charges", "method": {"name": "r²SCAN+rVV10, with Bader's analysis of the density", "program": "our DFT code", "known_error": "In our tests on over 100 crystals, our DFT code's and VASP's mean charges of an element differed by 0.01 e in the median, and by about 0.3 e at most, in perchlorates, where our DFT code's match a calculation with all the electrons."}, "notes": ["A Bader charge is not an oxidation state: in a salt it's usually smaller, and in an alloy it also counts how the atoms share the space.", "Our own script averages the atoms' charges, and gives any maximum of the density on a bond between two like atoms of a non-metal or metalloid to those atoms.", "The values leave out spin–orbit coupling.", "The remaining notes are on the crystal's structure and ground state.", "Without spin–orbit coupling, the gap in r²SCAN+rVV10 of a compound of Pb, Bi or Po can be far wider than the real one, as it is in PbTe and Bi₂Te₃.", "With spin–orbit coupling a gap in r²SCAN+rVV10 is usually too narrow, so it needn't be nearer the real one than the gap without."], "values": {"mean_charges_e": {"K": 0.72, "Ba": 1.27, "Cd": 0.1, "Bi": -1.35, "Sb": -1.47}, "mean_basin_volumes_Å3": {"K": 24.6, "Ba": 30.0, "Cd": 28.5, "Bi": 57.6, "Sb": 50.8}}, "structure": {"cell": {"a": 5.097, "b": 9.946, "c": 8.521}, "sites": [["K", "2a", 0, 0.1651, 0], ["K", "2b", 0.5, 0.0762, 0.3187], ["Ba", "2a", 0, 0.4508, 0.3429], ["Cd", "2b", 0.5, 0.3259, 0.691], ["Bi", "2a", 0, 0.1767, 0.6014], ["Sb", "2b", 0.5, 0.3884, 0.0544]], "relaxed_in": "r²SCAN+rVV10", "starting_structure": "a calculated one from the Open Quantum Materials Database"}, "ground_state": {"method": "r²SCAN+rVV10", "program": "our DFT code", "energy_above_hull_meV_per_atom": 0, "magnetic_order": "none"}, "run_times": {"this_property": ["Our DFT code, r²SCAN+rVV10 single point with Bader charges (12 atoms, 90 k-points): 2.0 min on 4 vCPUs (Intel Xeon)."]}}